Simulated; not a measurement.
{"formula": "Y5Al2", "space_group": "Ibam", "property": "orbital make-up of the electronic states", "method": {"name": "r²SCAN, with Löwdin's projections of the states", "program": "our DFT code", "known_error": "In our tests on 61 crystals, our DFT code and VASP agreed within 0.05 eV on a centre and 1 point on a share nine times in ten, but another choice of orbitals often changes a share by 10 to 60% of itself, and typically moves a centre by 0.1 eV, or by 0.3 for an early metal's d and 0.7 for a metal's p."}, "notes": ["Our DFT code projects the states on free atoms' orbitals, made orthogonal by Löwdin's method, and our own script averages over energy, so counts and shares are approximate.", "A shell's centre is the mean energy of the middle 80% of its filled states, over all its element's atoms, and its marks are the means around their 10% and 90% points. Its count includes its share of the bonds, so a formally empty shell has one too.", "Energies are from the Fermi level, and states are counted down to −17 eV. A shell may have gaps between its marks, so its centre is a mean and needn't be a level. Weight in a distant band can pull a mark far out, and the centre too.", "Densities of states are of both spins, and are converged to about 5%, except beside narrow peaks and in dips. Those at the Fermi level are averaged over about 0.1 eV, so beside a steep edge they take in its tail.", "The rest of the states lies in shells that aren't named, such as most elements' outer s, or in no orbital, as between the atoms. Most metals' empty p shells aren't projected on, so their neighbours' counts and shares take in part of that weight.", "The d shell of Y is wide enough to take in part of the neighbours' states, so its weight in the filled states and at the Fermi level can be too high."], "caution": "The crystal's structure or ground state is in some doubt; see the notes after the results.", "structure": {"cell": {"a": 7.95, "b": 14.982, "c": 6.611}, "sites": [["Y", "4a", 0, 0, 0.25], ["Y", "8g", 0, 0.2326, 0.25], ["Y", "8j", 0.1547, 0.4153, 0], ["Al", "8j", 0.2287, 0.6253, 0]], "relaxed_in": "r²SCAN", "starting_structure": "a calculated one from the Alexandria database"}, "values": {"filled_shells": {"Y 4d": {"electrons_per_atom": 2.0, "centre_eV": -1.21, "lower_mark_eV": -3.6, "upper_mark_eV": -0.2}, "Al 3p": {"electrons_per_atom": 2.6, "centre_eV": -1.57, "lower_mark_eV": -2.9, "upper_mark_eV": -0.5}}, "states_at_the_fermi_level_per_eV_per_atom": 0.82, "mean_states_per_eV_per_atom_in_ranges_from_the_fermi_level": {"−1.5 to 0 eV": 0.98, "−0.3 to 0 eV": 1.02, "0 to 0.3 eV": 0.91, "0 to 1.5 eV": 1.06}, "shares_at_the_fermi_level_percent": {"Y 4d": 79, "Al 3p": 11, "the rest": 10}, "states_at_the_fermi_level_per_eV_per_atom_of_its_element": {"Y 4d": 0.91, "Al 3p": 0.32}}, "ground_state": {"method": "r²SCAN", "program": "our DFT code", "energy_above_hull_meV_per_atom": 69, "magnetic_order": "antiferromagnetic"}, "notes_on_the_results": {"notes": ["Within 1.5 eV of the Fermi level the density of states, per eV and atom and averaged over about 0.1 eV, is highest (1.38) at +0.70 eV. It stays above half of that from −1.68 to +1.43 eV, which reaches beyond those 1.5 eV. Within 1.5 eV of the Fermi level it is lowest (0.63) at the upper end of that range.", "The remaining notes are on the crystal's structure and ground state.", "DFT often gives a metal weak moments that the real one lacks, so this one's may not be real."]}, "run_times": {"this_property": ["Our DFT code, r²SCAN single point with density of states (28 atoms, 90 k-points, 450-point k-mesh for the density of states, spin-polarised): 1.8 min on 16 vCPUs (AMD EPYC)."]}}